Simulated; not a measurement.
{"material": "amorphous Y₀.₆Ta₀.₄O₁.₉ on GaN", "family": "amorphous insulators on GaN and silicon carbide", "design": {"channel": "GaN", "host": "Y", "guest": "Ta", "share": 0.4, "nitrogen": 0}, "what": "band alignment of amorphous Y₀.₆Ta₀.₄O₁.₉ on GaN(0001)", "method": "The line-up is the mean of 10 stacks in r²SCAN, and the insulator's edges are the median of 6 vibrating cells in dielectric-dependent PBE0. All were quenched with the learned potential PET-MAD. The channel's edges are HSE06's, with spin–orbit coupling. The code is our DFT code, but for the channel's lattice and spin–orbit shift and the permittivity, which are VASP's. The interfaces are abrupt, with no interlayer. A stack has a gap if r²SCAN gives it over 0.3 eV at its one k-point. The others are averaged in, and the barriers are unsound if they are the majority. The optical permittivity is from r²SCAN in VASP.", "check_against_measurements": {"summary": "Barriers for holes were compared with 18 photoemission values from three groups, mostly of simple oxides on GaN. A change of insulator within one group's values was 0.63 eV off, against 1.03 eV for predicting no change, but among the metal oxides alone it was hardly better than predicting no change. Barriers for electrons failed the same check (1.6 eV off, no better than no change), and oxynitrides, the interface's own dipole and the other properties are unchecked.", "properties": {"barrier for holes": {"bar": "missed, with an error in a change of 0.63 eV, where 0.5 was allowed and predicting no change gives 1.03", "least_change_taken_as_resolved": "0.65 eV"}}, "failed": {"barrier for electrons": "an error in a change of 1.63 eV, against a bar of 0.50 and 1.60 for predicting no change"}}, "known_limit": "Against 12 measured cases on GaN and SiC, ten of this method's conduction edges were within about 0.8 eV, as often high as low. MgO's was about 3 eV too low, and that of an oxide of Al and Ti 1.5 eV too high. So a change in the barrier for electrons between insulators was no better than predicting none.", "caveats": ["By our own rule, a cell is partly crystallised if its cations' strongest Bragg peak is over half a perfect crystal's. Glassy ones have 0.15 to 0.4 of it, and some lie between.", "The hybrid's gaps of these glasses can miss those of real films by about 2 eV either way. Silica's is 9.9 eV against a measured 8.9 (Afanas'ev and Stesmans, 2000), and MgO's barriers on GaN are 2.3 eV for holes and 0.1 for electrons, against a measured 1.2 and 2.8 (Supardan and colleagues, 2019)."], "percent_of_stacks_with_a_gap": 100.0, "channel_gap_ev": 3.154, "values": {"electron_barrier_ev": 1.629, "hole_barrier_ev": 1.057, "insulator_gap_ev": 5.841, "density_g_cm3": 6.289, "optical_permittivity": 3.871}, "standard_errors_of_sampling": {"electron_barrier_ev": 0.125, "hole_barrier_ev": 0.095, "insulator_gap_ev": 0.112, "density_g_cm3": 0.077, "optical_permittivity": 0.048}, "partly_crystallised_but_counted_with_the_rest": {"stacks": "1 of 10", "cells_of_the_glass": "0 of 6"}, "definitions": "The barrier for holes is the channel's valence edge less the insulator's, and that for electrons is the insulator's conduction edge less the channel's. By our own rule, the glass's valence edge passes over one filled level for every 20 anions, which in oxides usually puts it 0.2 to 0.7 eV under the highest, and with nitrogen can put it further. Its conduction edge passes over up to as many empty levels that are spread over fewer than ten atoms.", "run_times": ["r²SCAN and HSE06 on the channel's crystal in our DFT code (4 atoms): 11 s on 16 vCPUs (Intel Xeon).", "melt, quench and vibrations of the glass with PET-MAD, 6 runs (99 atoms): 1,949 to 2,070 s each on 4 vCPUs (AMD EPYC).", "r²SCAN relaxation of the glass in our DFT code, 6 runs (99 atoms): 254 to 506 s each on 16 vCPUs (AMD EPYC).", "levels of the glass in our DFT code, once with HSE06 and twice with dielectric-dependent PBE0, 6 runs (99 atoms): 186 to 446 s each on 16 vCPUs (AMD EPYC, Intel Xeon).", "melt and quench of the insulator on the channel with PET-MAD, 10 runs (281 atoms): 1,383 to 4,446 s each on 16 vCPUs (AMD EPYC).", "r²SCAN relaxation of the stack in our DFT code, 10 runs (371 atoms): 373 to 1,500 s each on 16 vCPUs (AMD EPYC, Intel Xeon)."]}